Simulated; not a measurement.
{"formula": "Tl2O", "space_group": "R-3m", "property": "spin–orbit splittings at the band edges", "method": {"name": "r²SCAN with spin–orbit coupling", "program": "dft", "known_error": "In our tests on 11 semiconductors with no atom heavier than tellurium, r²SCAN's split-off energies were typically 5% under the measured ones (in Carrier and Wei, arXiv:cond-mat/0403409), while its gaps are usually too narrow, and its spin splittings have had only one test against measurement (Sakano et al., arXiv:1205.3005)."}, "notes": ["The bands, and so the gap, were made self-consistent with spin–orbit coupling, with no atom moved.", "The crystal has an inversion, which with time reversal keeps every level twofold, so no band's spins are split.", "Coordinates of k are in the reciprocal axes of the conventional cell.", "The remaining notes are on the crystal's structure and ground state.", "With spin–orbit coupling a gap in r²SCAN+rVV10 is usually too narrow, so it needn't be nearer the real one than the gap without."], "caution": "The crystal's structure or ground state is in some doubt; see the notes after the results.", "structure": {"cell": {"a": 3.504, "c": 38.273}, "sites": [["Tl", "6c", 0, 0, 0.1225], ["Tl", "6c", 0, 0, 0.2897], ["O", "6c", 0, 0, 0.4165]], "relaxed_in": "r²SCAN+rVV10", "starting_structure": "a calculated one from the Materials Project"}, "values": {"r²SCAN_gap_without_the_coupling_eV": 0.83, "r²SCAN_gap_with_the_coupling_eV": 0.72, "valence_top_at": "near k = (0.01, 0.43, 0.94)", "conduction_bottom_at": "zone-boundary point k = (0.5, 0, 0.5)", "valence_spin_splitting_meV": 0, "valence_spin_splitting_coefficient_α_eV_Å": 0, "conduction_spin_splitting_meV": 0, "conduction_spin_splitting_coefficient_α_eV_Å": 0}, "ground_state": {"method": "r²SCAN+rVV10", "program": "dft", "energy_above_hull_meV_per_atom": 0, "magnetic_order": "none"}, "notes_on_the_results": {"notes": ["Without the coupling, neither edge is a threefold level that lies clear of the other bands, so no split-off energy is given.", "The remaining notes are on the crystal's structure and ground state.", "The crystal's relaxation began in space group C2/m with 6 atoms in the primitive cell, and ended within 0.03 Å of the higher symmetry of space group R-3m.", "At its size, the gap in r²SCAN+rVV10 is typically 20 to 40% too narrow, by our tests, and can be under half the real one."]}, "run_times": {"this_property": ["r²SCAN single point, 2 runs (6 atoms): 5 s (100 k-points) and 10 s (288 k-points) on 4 vCPUs (AMD EPYC).", "r²SCAN single point with band energies (6 atoms, 162 k-points, bands at 276 k-points): 10 s on 16 vCPUs (AMD EPYC).", "r²SCAN single point with band energies, 3 runs (6 atoms, 162 k-points): from 8 s (bands at 15 k-points) to 14 s (bands at 85 k-points) on 4 vCPUs (AMD EPYC), summing to 32 s.", "r²SCAN+SOC single point with band energies (6 atoms, 128 k-points, with a search for the band edges over many further k-points): 13 s on 16 vCPUs (AMD EPYC).", "Together these used 9.3 vCPU-minutes."]}}